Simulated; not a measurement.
{"formula": "BaCaBiSbO6", "space_group": "P222", "property": "orbital make-up of the electronic states", "method": {"name": "r²SCAN, with Löwdin's projections of the states", "program": "our DFT code", "known_error": "In our tests on 61 crystals, our DFT code and VASP agreed within 0.05 eV on a centre and 1 point on a share nine times in ten, but another choice of orbitals often changes a share by 10 to 60% of itself, and typically moves a centre by 0.1 eV, or by 0.3 for an early metal's d and 0.7 for a metal's p."}, "notes": ["Our DFT code projects the states on free atoms' orbitals, made orthogonal by Löwdin's method, and our own script averages over energy, so counts and shares are approximate.", "A shell's centre is the mean energy of the middle 80% of its filled states, over all its element's atoms, and its marks are the means around their 10% and 90% points. Its count includes its share of the bonds, so a formally empty shell has one too.", "What a shell has below the lowest energy that is counted, as in the 2s bands of N, O and F, is left out, so its count can be short.", "Energies are from the valence-band top, and states are counted down to −12 eV, or −17 for Ba 5p, Bi 6s and Sb 5s. A shell may have gaps between its marks, so its centre is a mean and needn't be a level. Weight in a distant band can pull a mark far out, and the centre too.", "The shares of the highest filled and the lowest empty state are means over any states that are degenerate with them. Those within 0.3 eV can differ, since a flatter band nearby can outweigh that state.", "The rest of the states lies in shells that aren't named, such as most elements' outer s, or in no orbital, as between the atoms. Most metals' empty p shells aren't projected on, so their neighbours' counts and shares take in part of that weight.", "The empty d shells of Ba and Ca are projected on for the shares, and not for the counts.", "The d shells of Ba and Ca are wide enough to take in part of the neighbours' states, so their weight in the filled states can be too high.", "These states are calculated without spin–orbit coupling, which would split Ba 5p, Bi 6p and Sb 5p.", "The remaining notes are on the crystal's structure and ground state.", "With spin–orbit coupling a gap in r²SCAN is usually too narrow, so it needn't be nearer the real one than the gap without."], "caution": "The crystal's structure or ground state is in some doubt; see the notes after the results.", "structure": {"cell": {"a": 8.358, "b": 8.411, "c": 8.45}, "sites": [["Ba", "1a", 0, 0, 0], ["Ba", "1b", 0.5, 0, 0], ["Ba", "1c", 0, 0.5, 0], ["Ba", "1h", 0.5, 0.5, 0.5], ["Ca", "1d", 0, 0, 0.5], ["Ca", "1e", 0.5, 0.5, 0], ["Ca", "1f", 0.5, 0, 0.5], ["Ca", "1g", 0, 0.5, 0.5], ["Bi", "4u", 0.2523, 0.2496, 0.7411], ["Sb", "4u", 0.2521, 0.2481, 0.2614], ["O", "4u", 0.0231, 0.1971, 0.3082], ["O", "4u", 0.1991, 0.4763, 0.3005], ["O", "4u", 0.2095, 0.2592, 0.0312], ["O", "4u", 0.3023, 0.0159, 0.2475], ["O", "4u", 0.3141, 0.2214, 0.4895], ["O", "4u", 0.4802, 0.3081, 0.2083]], "relaxed_in": "r²SCAN", "starting_structure": "a calculated one from the Materials Project"}, "values": {"filled_shells": {"Ba 5p": {"electrons_per_atom": 5.9, "centre_eV": -11.45, "lower_mark_eV": -11.8, "upper_mark_eV": -10.4}, "Bi 6s": {"electrons_per_atom": 1.7, "centre_eV": -8.17, "lower_mark_eV": -10.7, "upper_mark_eV": -0.5}, "Bi 6p": {"electrons_per_atom": 1.3, "centre_eV": -4.4, "lower_mark_eV": -6.9, "upper_mark_eV": -2.5}, "Sb 5s": {"electrons_per_atom": 0.7, "centre_eV": -8.22, "lower_mark_eV": -10.3, "upper_mark_eV": -5.9}, "Sb 5p": {"electrons_per_atom": 1.1, "centre_eV": -4.92, "lower_mark_eV": -6.5, "upper_mark_eV": -3.1}, "O 2p": {"electrons_per_atom": 5.2, "centre_eV": -2.67, "lower_mark_eV": -5.7, "upper_mark_eV": -1.2}}, "shares_within_0.3_eV_of_the_valence_band_top_percent": {"O 2p": 74, "Bi 6s": 19, "Bi 6p": 1, "Sb 5p": 1, "Ca 3d": 1, "the rest": 3}, "shares_within_0.3_eV_of_the_conduction_band_bottom_percent": {"Bi 6p": 34, "Sb 5s": 21, "O 2p": 21, "Ca 3d": 4, "Ba 5d": 3, "Sb 5p": 1, "the rest": 17}, "shares_of_the_highest_filled_state_percent": {"O 2p": 74, "Bi 6s": 20, "Bi 6p": 1, "the rest": 3}, "shares_of_the_lowest_empty_state_percent": {"Bi 6p": 34, "Sb 5s": 22, "O 2p": 20, "Ba 5d": 4, "Ca 3d": 3, "the rest": 18}}, "ground_state": {"method": "r²SCAN", "program": "our DFT code", "energy_above_hull_meV_per_atom": 66, "magnetic_order": "none"}, "notes_on_the_results": {"notes": ["The highest energy at which Ba 5p holds most of the states is −11.11 eV, with no empty range between that and the next filled states.", "The remaining notes are on the crystal's structure and ground state.", "The ground state's band edges weren't searched for again with spin–orbit coupling, so its gap with that may be too wide.", "Without spin–orbit coupling, a wide gap in r²SCAN of an oxide of Bi is typically within about 10% of the measured edge of absorption."]}, "run_times": {"this_property": ["Our DFT code, r²SCAN single point with density of states, 2 runs (40 atoms, 3×3×3 k-mesh, 7×7×7 k-mesh for the density of states): 1.8 to 3.1 min each on 16 vCPUs (AMD EPYC).", "Of these, the runs added for the analysis of the shells (methods run: r²SCAN) used 29 vCPU-minutes.", "Of these, the runs added for the analysis of the band edges (methods run: r²SCAN) used 49 vCPU-minutes.", "A calculation may also rest on runs that weren't added for it."]}}